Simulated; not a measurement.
{"formula": "MgSe2O5", "space_group": "Pbcn", "property": "band gap under pressure", "method": {"name": "r²SCAN, from cells of slightly less and more volume with the shape and atoms relaxed, at 0 K", "program": "dft", "known_error": "In our tests of r²SCAN on nine mostly stiff crystals without moments, the gap's dE/d ln V was on average 1.0 eV from the measured one and its dE/dP 7 meV per GPa, though a soft crystal's error per GPa can be many times that."}, "notes": ["The remaining notes are on the crystal's structure and ground state.", "The gap in r²SCAN is typically 20 to 30% too narrow, by our tests."], "caution": "Some of these results are doubtful; see the notes after them.", "values": {"gap_slope_with_pressure_meV_per_GPa": -3.2, "gap_slope_with_log_volume_eV": 0.2, "least_direct_gap_slope_with_log_volume_eV": 0.2, "hydrostatic_bulk_modulus_GPa": 63.1}, "structure": {"cell": {"a": 6.825, "b": 10.39, "c": 6.044}, "sites": [["Mg", "4c", 0, 0.0601, 0.25], ["Se", "8d", 0.1329, 0.3456, 0.0304], ["O", "4c", 0, 0.4315, 0.25], ["O", "8d", 0.1576, 0.0679, 0.5477], ["O", "8d", 0.1912, 0.2086, 0.1572]], "relaxed_in": "r²SCAN", "starting_structure": "a calculated one from the Materials Project"}, "ground_state": {"method": "r²SCAN", "program": "dft", "energy_above_hull_meV_per_atom": 0, "band_gap_eV": 3.51, "magnetic_order": "none"}, "notes_on_the_results": {"notes": ["With 2% less and more volume (steps of 0.02 in ln V), and the shape and atoms relaxed, the pressure changes by +1.32 and −1.20 GPa, which is a bulk modulus of 63.1 GPa. Each 1% of volume changes a by 0.25%, b by 0.25% and c by 0.50%.", "The r²SCAN gap changes by −4 meV when squeezed and by +4 meV when stretched, so dE/d ln V is 0.20 eV and dE/dP is −3.2 meV per GPa.", "The gap stays direct, so the least direct gap has nearly the same slope.", "A slope of under 1 eV in the volume is within the method's error, so even its sign is unsure."]}, "run_times": {"this_property": ["r²SCAN relaxation in a fixed cell, 6 runs (32 atoms, 90 k-points): from 16 s (2 steps) to 51 s (7 steps) on 16 vCPUs (AMD EPYC), summing to 3.2 min.", "r²SCAN single point with band energies, 3 runs (32 atoms, 24 k-points, bands at 28 k-points): 11 to 14 s each on 16 vCPUs (AMD EPYC), summing to 37 s.", "Together these used 61 vCPU-minutes."]}}